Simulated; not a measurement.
{"formula": "HBr", "space_group": "Cmc2_1", "property": "electric field gradients and quadrupole couplings", "method": {"name": "r²SCAN+rVV10", "program": "dft", "known_error": "In our tests on 74 crystals, 83 quadrupole couplings of various elements lay typically 10% from the measured ones, and within 25% four times in five, though small ones can be far off."}, "notes": ["The gradients are for atoms at rest. Vzz is the tensor's principal value of largest size. A coupling is the size of eQVzz/h, for the isotope's tabulated quadrupole moment Q (Stone, IAEA, INDC(NDS)-0833, 2021).", "Our tests had no ²H.", "The remaining notes are on the crystal's structure and ground state.", "In a crystal of molecules, the gap in r²SCAN+rVV10 was typically 35 to 45% narrower than by G₀W₀ in our tests."], "structure": {"cell": {"a": 6.11, "b": 5.225, "c": 5.385}, "sites": [["H", "4a", 0, 0.0599, 0], ["Br", "4a", 0, 0.2573, 0.1896]], "relaxed_in": "r²SCAN+rVV10", "starting_structure": "a measured one, of the deuterated compound, from the Crystallography Open Database"}, "values": {"sites": {"H": {"Vzz_1e21_V_per_m2": 1.63, "asymmetry": 0.03, "isotope": "2H", "quadrupole_coupling_size_MHz": 0.113, "highest_NQR_line_MHz": 0.085}, "Br": {"Vzz_1e21_V_per_m2": 59.2, "asymmetry": 0.21, "Vzz_axis": "towards a neighbouring H", "isotope": "79Br", "quadrupole_coupling_size_MHz": 442, "highest_NQR_line_MHz": 223}}}, "ground_state": {"method": "r²SCAN+rVV10", "program": "dft", "energy_above_hull_meV_per_atom": 0, "magnetic_order": "none"}, "notes_on_the_results": {"notes": ["By Löwdin's projections, Br's p orbital along the axis of Vzz holds 1.34 electrons, and the two across it 1.95 each on average. These counts move charge from anions to cations, so they compare only between sites with like neighbours, and to about 0.03 electron. In our tests such counts followed large changes of a gradient, but not always those of about 10%.", "The remaining notes are on the crystal's structure and ground state.", "Its volume ends 8% smaller than in the measured structure from which it began. The calculation leaves out thermal and zero-point expansion."]}, "run_times": {"this_property": ["r²SCAN+rVV10 single point with electric field gradients (4 atoms, 432 k-points): 7 s on 4 vCPUs (AMD EPYC).", "r²SCAN+rVV10 single point (4 atoms, 432 k-points): 7 s on 4 vCPUs (AMD EPYC).", "Together these used 56 vCPU-seconds."]}}